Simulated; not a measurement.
{"formula": "La3CoGa3", "space_group": "C2/m", "property": "Bader charges", "method": {"name": "r²SCAN, with Bader's analysis of the density", "program": "our DFT code", "known_error": "In our tests on over 100 crystals, our DFT code's and VASP's mean charges of an element differed by 0.01 e in the median, and by about 0.3 e at most, in perchlorates, where our DFT code's match a calculation with all the electrons."}, "notes": ["Sites are numbered by element in the order of the structure's list, and are given only where an element's atoms differ by 0.05 e or more.", "A Bader charge is not an oxidation state: in a salt it's usually smaller, and in an alloy it also counts how the atoms share the space.", "Our own script averages the atoms' charges, and gives any maximum of the density on a bond between two like atoms of a non-metal or metalloid to those atoms.", "Electrons between the atoms, as in an electride, count as an atom's unless the density has a maximum there.", "The remaining notes are on the crystal's structure and ground state.", "r²SCAN puts the magnetic metals Cr, Fe and Co too low in energy beside many of their compounds, so one that has been made can seem unstable, most of all where that element is among its competing phases.", "A non-collinear magnetic order, of which none was calculated, may be lower.", "r²SCAN can give a metal moments that are too large, or that the real one lacks, and can choose the wrong order."], "caution": "The crystal's structure or ground state is in some doubt; see the notes after the results.", "values": {"mean_charges_e": {"La": 1.17, "Co": -0.52, "Ga": -1.0}, "charges_of_unlike_sites_e": {"La1": 1.22, "La2": 1.19, "La3": 1.12, "Ga1": -0.6, "Ga2": -1.26, "Ga3": -1.13}, "mean_basin_volumes_Å3": {"La": 25.6, "Co": 17.9, "Ga": 25.4}}, "structure": {"cell": {"a": 10.92, "b": 4.59, "c": 14.945, "beta": 114.16}, "sites": [["La", "4i", 0.0278, 0, 0.3799], ["La", "4i", 0.0891, 0, 0.9177], ["La", "4i", 0.2727, 0, 0.2278], ["Co", "4i", 0.2532, 0, 0.5776], ["Ga", "4i", 0.3553, 0, 0.4582], ["Ga", "4i", 0.3835, 0, 0.9235], ["Ga", "4i", 0.4153, 0, 0.7516]], "relaxed_in": "r²SCAN", "starting_structure": "a guess, made by putting other elements into a known structure and scaling its cell"}, "ground_state": {"method": "r²SCAN", "program": "our DFT code", "energy_above_hull_meV_per_atom": 71, "magnetic_order": "antiferromagnetic"}, "notes_on_the_results": {"notes": ["The remaining notes are on the crystal's structure and ground state.", "The crystal's relaxation moved far from the starting structure."]}, "run_times": {"this_property": ["Our DFT code, r²SCAN single point with Bader charges (28 atoms, 150 k-points, spin-polarised): 3.5 min on 16 vCPUs (AMD EPYC)."]}}